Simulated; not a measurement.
{"material": "PbGeO₃/LaAl₀.₅Sc₀.₅O₃ on PbGeO₃(001)", "family": "junctions of perovskite oxides", "design": {"substrate": "PbGeO3", "face": "001", "first": "PbGeO3", "second": "LaAl0.5Sc0.5O3"}, "junction": "PbGeO₃/LaAl₀.₅Sc₀.₅O₃ on PbGeO₃(001)", "structure": "perovskite", "substrate": "PbGeO₃", "face": "(001)", "method": {"program": "dft", "version": "0.2.0 for most permittivities and relaxations of superlattices", "settings": "PAW at 520 eV. Each layer is relaxed in r²SCAN as a strained bulk crystal. Its band edges are those of a dielectric-dependent hybrid, which is PBE0 with its share of exact exchange set once to the inverse of the layer's electronic permittivity in r²SCAN. r²SCAN adds the shifts from a finer k-mesh and from spin–orbit coupling. The potentials at the atoms of an r²SCAN superlattice line up the two layers, whose middles are held while the interfaces relax, and the barriers are the mean of its two interfaces'."}, "check_against_measurements": {"summary": "The barrier for holes was compared with five measured junctions (Schafranek et al., 2011; Treske et al., 2015; Baniecki et al., 2017; Kim et al., 2019; Hoffmann et al., 2026), which are too few for a verdict. Two of the five are photoemission values that their authors think 0.3 and 0.4 eV too small, and two more junctions were left out since laboratories disagree. Its mean error was 0.58 eV in a value, more than the measured values' mean size of 0.34 eV, and 0.43 eV in a change between two junctions, which beats predicting no change (0.73 eV) only through one of the five. Two barriers calculated as 1.1 eV were measured as 0.16 and 0.30 eV, and one calculated as −0.54 eV as 0.15 eV. HSE06, which hadn't been chosen beforehand, did better on the same five, with 0.37 eV in a value and 0.16 eV in a change. The barrier for electrons did worse than predicting no change, with a mean error of 1.2 eV on six junctions, whose values were derived from valence offsets and gaps, or from tunnelling fits that their authors call underestimates (Kim et al., 2017 and 2019; Cho et al., 2021). Alloys and the gaps are unchecked.", "properties": {"barrier for holes": {"bar": "missed, with too few cases, an error in a change of 0.43 eV, against a bar of 0.35 and 0.73 for predicting no change, and an error in a value of 0.58 eV, against a bar of 0.17", "least_change_taken_as_resolved": "0.75 eV"}}, "failed": {"barrier for electrons": "an error in a change of 0.83 eV, against a bar of 0.13 and 0.27 for predicting no change"}}, "warnings": "An alloy is one small ordered cell, the interfaces are undoped, and the atoms don't vibrate. Whether a layer could be grown, or would relax its strain, separate or take another structure, is untested. Each bulk layer keeps a centre of inversion, so a ferroelectric is calculated unpolarised. The superlattice's free planes can polarise. In five junctions with a titanate, barring their moves in the plane changed the r²SCAN line-up by up to 0.05 eV. Relaxed in the DFT code's r²SCAN, eleven alloys' lattice constants lay from 0.1% below to 0.8% above the interpolated ones, so an alloy's strains can be out by that much. Two B cations in equal amounts are in rock-salt order, whose gap may be far from a random alloy's. The layers share an AO plane at one interface and a BO₂ plane at the other, and the barriers are the mean of the two. Those planes leave no charge even where the cations' valences differ, so any electron gas is left out.", "definitions": "The barrier for electrons is the second layer's conduction edge less the first's, and that for holes is the first's valence edge less the second's. Of the four methods, the last is the result, and the only one that the check against measurements speaks of. The substrate only sets the lattice in the plane. Strain is positive under tension, against a lattice that in an alloy is interpolated linearly between calculated ones.", "barriers_from_the_first_layer_into_the_second_eV": {"r²SCAN": {"electrons": 3.798, "holes": 0.315}, "HSE06": {"electrons": 3.797, "holes": 0.551}, "dielectric-dependent hybrid": {"electrons": 4.028, "holes": 0.784}, "that hybrid with spin–orbit coupling": {"electrons": 4.058, "holes": 0.781}}, "calculated_alignment": "straddling (type I)", "layers": [{"material": "PbGeO₃", "is_an_ordered_model_of_an_alloy": false, "strains_along_the_cell_vectors_in_the_plane_percent": [0.0, 0.0], "principal_strains_in_the_plane_percent": [-0.0, -0.0], "strain_along_the_growth_percent": -0.01, "mean_bonds_A": {"Ge–O": 1.92}, "mean_B_O_B_angles_degrees": {"in the plane": 179.7, "across the plane": 179.7}, "electronic_permittivity_r2scan": 6.1, "share_of_exact_exchange": 0.164, "orbitals_of_the_edges_r2scan": {"valence": {"O 2p": 0.606, "Ge 4p": 0.013, "Pb 6s": 0.376}, "conduction": {"O 2s": 0.262, "Ge 4s": 0.735}}, "gap_eV": {"r²SCAN": 0.155, "HSE06": 0.862, "dielectric-dependent hybrid": 0.851, "that hybrid with spin–orbit coupling": 0.824}, "structure_before_relaxing_A": {"symbols": ["O", "O", "O", "O", "O", "O", "O", "O", "O", "O", "O", "O", "Ge", "Ge", "Ge", "Ge", "Pb", "Pb", "Pb", "Pb"], "cell": [[5.431, 0.0, 0.0], [0.0, 5.431, 0.0], [0.0, 0.0, 7.681]], "positions": [[1.221975, 1.493525, -0.192015], [3.937475, 1.221975, 0.192015], [1.493525, 4.209025, -0.192015], [4.209025, 3.937475, 0.192015], [0.271564, 0.0, 1.92025], [2.443936, 2.7155, 1.92025], [1.221975, 1.493525, 4.032515], [3.937475, 1.221975, 3.648485], [1.493525, 4.209025, 4.032515], [4.209025, 3.937475, 3.648485], [-0.271564, 0.0, 5.76075], [2.987064, 2.7155, 5.76075], [0.0, 0.0, 0.0], [2.7155, 2.7155, 0.0], [0.0, 0.0, 3.8405], [2.7155, 2.7155, 3.8405], [2.7155, 0.0, 1.92025], [0.0, 2.7155, 1.92025], [2.7155, 0.0, 5.76075], [0.0, 2.7155, 5.76075]]}, "structure_after_relaxing_A": {"symbols": ["O", "O", "O", "O", "O", "O", "O", "O", "O", "O", "O", "O", "Ge", "Ge", "Ge", "Ge", "Pb", "Pb", "Pb", "Pb"], "cell": [[5.431, 0.0, 0.0], [0.0, 5.431, 0.0], [0.0, 0.0, 7.680374]], "positions": [[1.356601, 1.358948, 7.676482], [4.072101, 1.356552, 0.003892], [1.358899, 4.074448, 7.676482], [4.074399, 4.072052, 0.003892], [0.005403, 0.000157, 1.920093], [2.710097, 2.715657, 1.920093], [1.356601, 1.358948, 3.844079], [4.072101, 1.356552, 3.836295], [1.358899, 4.074448, 3.844079], [4.074399, 4.072052, 3.836295], [5.425597, -0.000157, 5.76028], [2.720903, 2.715343, 5.76028], [-0.0, 0.0, 0.0], [2.7155, 2.7155, 0.0], [-0.0, 0.0, 3.840187], [2.7155, 2.7155, 3.840187], [2.71543, 0.000475, 1.920093], [7e-05, 2.715975, 1.920093], [2.71557, -0.000475, 5.76028], [-7e-05, 2.715025, 5.76028]]}}, {"material": "LaAl₀.₅Sc₀.₅O₃", "is_an_ordered_model_of_an_alloy": true, "strains_along_the_cell_vectors_in_the_plane_percent": [-2.11, -2.11], "principal_strains_in_the_plane_percent": [-2.11, -2.11], "strain_along_the_growth_percent": 1.69, "mean_bonds_A": {"Al–O": 1.898, "Sc–O": 2.058}, "mean_B_O_B_angles_degrees": {"in the plane": 156.5, "across the plane": 164.9}, "electronic_permittivity_r2scan": 4.6, "share_of_exact_exchange": 0.217, "orbitals_of_the_edges_r2scan": {"valence": {"O 2p": 0.948, "La 5p": 0.021, "La 5d": 0.025}, "conduction": {"O 2s": 0.038, "O 2p": 0.061, "Sc 3d": 0.006, "La 5d": 0.825, "La 4f": 0.067}}, "gap_eV": {"r²SCAN": 4.268, "HSE06": 5.21, "dielectric-dependent hybrid": 5.663, "that hybrid with spin–orbit coupling": 5.663}, "structure_before_relaxing_A": {"symbols": ["O", "O", "O", "O", "O", "O", "O", "O", "O", "O", "O", "O", "Al", "Sc", "Sc", "Al", "La", "La", "La", "La"], "cell": [[5.431, 0.0, 0.0], [0.0, 5.431, 0.0], [0.0, 0.0, 7.946983]], "positions": [[1.221975, 1.493525, -0.198676], [3.937475, 1.221975, 0.198676], [1.493525, 4.209025, -0.198676], [4.209025, 3.937475, 0.198676], [0.271548, 0.0, 1.986746], [2.443952, 2.7155, 1.986746], [1.493525, 1.221975, 4.172168], [4.209025, 1.493525, 3.774816], [1.221975, 3.937475, 4.172168], [3.937475, 4.209025, 3.774816], [-0.271548, 0.0, 5.960237], [2.987048, 2.7155, 5.960237], [0.0, 0.0, 0.0], [2.7155, 2.7155, 0.0], [0.0, 0.0, 3.973492], [2.7155, 2.7155, 3.973492], [2.7155, 0.0, 1.986746], [0.0, 2.7155, 1.986746], [2.7155, 0.0, 5.960237], [0.0, 2.7155, 5.960237]]}, "structure_after_relaxing_A": {"symbols": ["O", "O", "O", "O", "O", "O", "O", "O", "O", "O", "O", "O", "Al", "Sc", "Sc", "Al", "La", "La", "La", "La"], "cell": [[5.431, 0.0, 0.0], [0.0, 5.431, 0.0], [0.043961, -0.068261, 7.978652]], "positions": [[1.096894, 1.474738, 7.719814], [3.876925, 1.040617, 0.017131], [1.598036, 4.322122, 7.961521], [4.378067, 3.888001, 0.258838], [0.193793, 0.173461, 1.920426], [2.543687, 2.507908, 2.0689], [1.684547, 1.138371, 4.248164], [4.291556, 1.640752, 3.972195], [1.183405, 3.721987, 4.006457], [3.790414, 4.224368, 3.730488], [5.281168, -0.241722, 6.058226], [2.931273, 2.854831, 5.909752], [0.0, 0.0, 0.0], [2.7155, 2.7155, -0.0], [0.02198, -0.034131, 3.989326], [2.73748, 2.681369, 3.989326], [2.721524, -0.002074, 1.969243], [0.015956, 2.683444, 2.020083], [2.753437, -0.066187, 6.009409], [0.028004, 2.679295, 5.958569]]}}], "superlattice": {"thicknesses_A": {"LaAl₀.₅Sc₀.₅O₃": 21.9, "PbGeO₃": 25.0}, "atoms_held": [1, 3, 6, 8, 11, 14, 17, 20, 23, 26, 29, 31, 34, 36, 39, 42, 45, 48, 51, 53, 56, 59, 63, 66, 70, 73, 76, 79, 82, 85, 89, 92, 95, 98, 102, 105, 108, 111, 115, 118], "structure_before_relaxing_A": {"symbols": ["O", "O", "O", "O", "O", "O", "O", "O", "O", "O", "O", "O", "O", "O", "O", "O", "O", "O", "O", "O", "O", "O", "O", "O", "O", "O", "O", "O", "O", "O", "O", "O", "O", "Al", "Al", "Al", "Sc", "Sc", "Sc", "Sc", "Sc", "Al", "Al", "Al", "La", "La", "La", "La", "La", "La", "La", "La", "La", "La", "La", "O", "O", "O", "O", "O", "O", "O", "O", "O", "O", "O", "O", "O", "O", "O", "O", "O", "O", "O", "O", "O", "O", "O", "O", "O", "O", "O", "O", "O", "O", "O", "O", "O", "O", "O", "O", "O", "O", "O", "Ge", "Ge", "Ge", "Ge", "Ge", "Ge", "Ge", "Ge", "Ge", "Ge", "Ge", "Ge", "Ge", "Pb", "Pb", "Pb", "Pb", "Pb", "Pb", "Pb", "Pb", "Pb", "Pb", "Pb", "Pb", "Pb"], "cell": [[5.431, 0.0, 0.0], [0.0, 5.431, 0.0], [0.120893, -0.187718, 46.902508]], "positions": [[1.173826, 1.355281, 46.64367], [1.096894, 1.474738, 7.719814], [1.140855, 1.406477, 15.698466], [3.920886, 0.972356, 7.995783], [3.964847, 0.904095, 15.974435], [1.674968, 4.202665, 46.885378], [1.598036, 4.322122, 7.961521], [1.641997, 4.253861, 15.940173], [4.422028, 3.81974, 8.23749], [4.465989, 3.751479, 16.216142], [0.193793, 0.173461, 1.920426], [0.237754, 0.1052, 9.899078], [0.281715, 0.036939, 17.87773], [2.543687, 2.507908, 2.0689], [2.587648, 2.439647, 10.047552], [2.631609, 2.371386, 18.026204], [1.684547, 1.138371, 4.248164], [1.728508, 1.07011, 12.226816], [1.772469, 1.001849, 20.205468], [4.291556, 1.640752, 3.972195], [4.335517, 1.572491, 11.950847], [4.379478, 1.50423, 19.929499], [1.183405, 3.721987, 4.006457], [1.227366, 3.653726, 11.985109], [1.271327, 3.585465, 19.963761], [3.790414, 4.224368, 3.730488], [3.834375, 4.156107, 11.70914], [3.878336, 4.087846, 19.687792], [5.281168, 5.189278, 6.058226], [5.325129, 5.121017, 14.036878], [2.931273, 2.854831, 5.909752], [2.975234, 2.78657, 13.888404], [3.019195, 2.718309, 21.867056], [0.0, 0.0, 0.0], [0.043961, 5.362739, 7.978652], [0.087922, 5.294478, 15.957304], [2.759461, 2.647239, 7.978652], [2.803422, 2.578978, 15.957304], [0.02198, 5.396869, 3.989326], [0.065941, 5.328608, 11.967978], [0.109902, 5.260347, 19.94663], [2.73748, 2.681369, 3.989326], [2.781441, 2.613108, 11.967978], [2.825402, 2.544847, 19.94663], [2.721524, -0.002074, 1.969243], [2.765485, 5.360665, 9.947895], [2.809446, 5.292404, 17.926547], [0.015956, 2.683444, 2.020083], [0.059917, 2.615183, 9.998735], [0.103878, 2.546922, 17.977387], [2.753437, 5.364813, 6.009409], [2.797398, 5.296552, 13.988061], [0.028004, 2.679295, 5.958569], [0.071965, 2.611034, 13.937221], [0.115926, 2.542773, 21.915873], [1.477494, 1.17123, 23.857495], [1.477494, 1.17123, 31.537869], [1.477494, 1.17123, 39.218243], [4.192994, 1.168834, 23.865279], [4.192994, 1.168834, 31.545653], [4.192994, 1.168834, 39.226027], [4.072101, 1.356552, 0.003892], [1.479792, 3.88673, 23.857495], [1.479792, 3.88673, 31.537869], [1.479792, 3.88673, 39.218243], [4.195292, 3.884334, 23.865279], [4.195292, 3.884334, 31.545653], [4.195292, 3.884334, 39.226027], [4.074399, 4.072052, 0.003892], [0.126296, 5.243439, 25.78148], [0.126296, 5.243439, 33.461854], [0.126296, 5.243439, 41.142228], [2.83099, 2.527939, 25.78148], [2.83099, 2.527939, 33.461854], [2.83099, 2.527939, 41.142228], [1.477494, 1.17123, 27.705466], [1.477494, 1.17123, 35.38584], [1.477494, 1.17123, 43.066214], [4.192994, 1.168834, 27.697682], [4.192994, 1.168834, 35.378056], [4.192994, 1.168834, 43.05843], [1.479792, 3.88673, 27.705466], [1.479792, 3.88673, 35.38584], [1.479792, 3.88673, 43.066214], [4.195292, 3.884334, 27.697682], [4.195292, 3.884334, 35.378056], [4.195292, 3.884334, 43.05843], [0.11549, 5.243125, 21.941293], [0.11549, 5.243125, 29.621667], [0.11549, 5.243125, 37.302041], [5.54649, 5.243125, 44.982415], [2.841796, 2.527625, 29.621667], [2.841796, 2.527625, 37.302041], [2.841796, 2.527625, 44.982415], [0.120893, 5.243282, 23.861387], [0.120893, 5.243282, 31.541761], [0.120893, 5.243282, 39.222135], [2.836393, 2.527782, 23.861387], [2.836393, 2.527782, 31.541761], [2.836393, 2.527782, 39.222135], [2.7155, 2.7155, 0.0], [0.120893, 5.243282, 27.701574], [0.120893, 5.243282, 35.381948], [0.120893, 5.243282, 43.062322], [2.836393, 2.527782, 27.701574], [2.836393, 2.527782, 35.381948], [2.836393, 2.527782, 43.062322], [2.836323, 5.243757, 25.78148], [2.836323, 5.243757, 33.461854], [2.836323, 5.243757, 41.142228], [0.120963, 2.528257, 25.78148], [0.120963, 2.528257, 33.461854], [0.120963, 2.528257, 41.142228], [2.836463, 5.242807, 21.941293], [2.836463, 5.242807, 29.621667], [2.836463, 5.242807, 37.302041], [2.836463, 5.242807, 44.982415], [0.120823, 2.527307, 29.621667], [0.120823, 2.527307, 37.302041], [0.120823, 2.527307, 44.982415]]}, "structure_after_relaxing_A": {"symbols": ["O", "O", "O", "O", "O", "O", "O", "O", "O", "O", "O", "O", "O", "O", "O", "O", "O", "O", "O", "O", "O", "O", "O", "O", "O", "O", "O", "O", "O", "O", "O", "O", "O", "Al", "Al", "Al", "Sc", "Sc", "Sc", "Sc", "Sc", "Al", "Al", "Al", "La", "La", "La", "La", "La", "La", "La", "La", "La", "La", "La", "O", "O", "O", "O", "O", "O", "O", "O", "O", "O", "O", "O", "O", "O", "O", "O", "O", "O", "O", "O", "O", "O", "O", "O", "O", "O", "O", "O", "O", "O", "O", "O", "O", "O", "O", "O", "O", "O", "O", "Ge", "Ge", "Ge", "Ge", "Ge", "Ge", "Ge", "Ge", "Ge", "Ge", "Ge", "Ge", "Ge", "Pb", "Pb", "Pb", "Pb", "Pb", "Pb", "Pb", "Pb", "Pb", "Pb", "Pb", "Pb", "Pb"], "cell": [[5.431, 0.0, 0.0], [0.0, 5.431, 0.0], [0.120893, -0.187718, 46.902508]], "positions": [[1.437981, 1.232675, 46.954302], [1.096894, 1.474738, 7.719814], [1.125075, 1.410588, 15.726954], [3.920886, 0.972356, 7.995783], [3.944599, 0.88301, 15.97541], [1.554377, 3.90747, 47.047964], [1.598036, 4.322122, 7.961521], [1.65205, 4.265886, 15.941328], [4.422028, 3.81974, 8.23749], [4.487208, 3.721544, 16.174907], [0.100549, 0.051487, 1.907941], [0.237754, 0.1052, 9.899078], [0.224546, -0.006723, 17.87684], [2.633603, 2.593939, 1.988605], [2.587648, 2.439647, 10.047552], [2.669225, 2.436609, 18.003695], [1.704498, 1.131934, 4.144353], [1.728508, 1.07011, 12.226816], [1.747217, 1.023802, 20.017827], [4.30824, 1.666796, 3.950406], [4.335517, 1.572491, 11.950847], [4.371003, 1.519978, 19.942011], [1.170674, 3.704628, 3.979691], [1.227366, 3.653726, 11.985109], [1.256394, 3.578584, 19.969315], [3.751658, 4.260734, 3.797062], [3.834375, 4.156107, 11.70914], [3.886817, 4.056596, 19.747345], [5.299341, 5.204148, 6.048326], [5.325129, 5.121017, 14.036878], [2.905978, 2.823308, 5.903403], [2.975234, 2.78657, 13.888404], [2.896126, 2.572537, 21.985643], [0.016483, -0.009682, 0.018501], [0.043961, 5.362739, 7.978652], [0.078543, 5.283573, 15.954441], [2.759461, 2.647239, 7.978652], [2.805408, 2.579913, 15.950852], [0.010878, 5.392479, 3.971755], [0.065941, 5.328608, 11.967978], [0.101278, 5.266135, 19.937813], [2.746415, 2.695507, 3.984726], [2.781441, 2.613108, 11.967978], [2.807121, 2.539346, 19.908735], [2.710527, -0.008712, 1.951875], [2.765485, 5.360665, 9.947895], [2.802906, 5.283519, 17.933615], [0.003346, 2.694635, 1.957511], [0.059917, 2.615183, 9.998735], [0.10469, 2.537156, 17.974417], [2.746413, 5.373467, 5.991813], [2.797398, 5.296552, 13.988061], [0.027954, 2.682479, 5.949674], [0.071965, 2.611034, 13.937221], [0.12201, 2.527222, 21.919806], [1.407881, 1.255762, 23.782937], [1.477494, 1.17123, 31.537869], [1.477402, 1.169392, 39.22087], [4.184047, 1.161529, 23.858878], [4.192994, 1.168834, 31.545653], [4.195087, 1.165983, 39.237477], [4.015473, 1.309568, 0.149773], [1.501603, 3.905123, 23.84898], [1.479792, 3.88673, 31.537869], [1.48232, 3.884546, 39.231944], [4.285781, 3.801167, 23.893515], [4.195292, 3.884334, 31.545653], [4.196085, 3.881978, 39.248269], [4.104225, 3.999311, 0.231836], [0.154271, 5.265969, 25.79066], [0.126296, 5.243439, 33.461854], [0.139216, 5.258534, 41.170275], [2.819225, 2.510374, 25.791859], [2.83099, 2.527939, 33.461854], [2.820203, 2.513295, 41.161824], [1.494411, 1.15655, 27.725081], [1.477494, 1.17123, 35.38584], [1.489296, 1.164151, 43.140293], [4.200317, 1.171857, 27.701856], [4.192994, 1.168834, 35.378056], [4.206722, 1.179551, 43.101075], [1.480597, 3.888317, 27.708361], [1.479792, 3.88673, 35.38584], [1.478421, 3.871648, 43.105468], [4.187277, 3.900236, 27.682897], [4.195292, 3.884334, 35.378056], [4.178847, 3.893553, 43.064425], [0.091826, 5.21035, 22.040393], [0.112667, 5.238535, 29.626617], [0.11549, 5.243125, 37.302041], [5.521454, 5.212892, 45.00938], [2.848726, 2.534988, 29.6226], [2.841796, 2.527625, 37.302041], [2.877899, 2.565464, 45.018811], [0.11347, 5.241455, 23.888373], [0.120893, 5.243282, 31.541761], [0.124107, 5.239923, 39.239621], [2.845125, 2.54119, 23.852728], [2.836393, 2.527782, 31.541761], [2.837084, 2.52211, 39.235309], [2.712737, 2.69017, 0.055872], [0.124806, 5.246156, 27.712246], [0.120893, 5.243282, 35.381948], [0.121716, 5.223936, 43.120896], [2.836359, 2.526822, 27.702651], [2.836393, 2.527782, 35.381948], [2.846451, 2.518007, 43.094133], [2.835186, 5.245101, 25.802487], [2.836323, 5.243757, 33.461854], [2.842946, 5.227376, 41.16213], [0.12021, 2.528549, 25.783401], [0.120963, 2.528257, 33.461854], [0.127473, 2.510073, 41.163536], [2.809776, 5.265085, 21.843212], [2.837514, 5.242111, 29.625318], [2.836463, 5.242807, 37.302041], [2.842706, 5.211702, 45.003701], [0.121086, 2.528084, 29.630202], [0.120823, 2.527307, 37.302041], [0.138347, 2.484862, 45.007134]]}}, "run_times": ["r²SCAN relaxation of a strained layer in the DFT code, 4 runs (20 atoms): 38 to 127 s each on 16 vCPUs (AMD EPYC, Intel Xeon).", "r²SCAN bands and permittivity of a strained layer in the DFT code, 2 runs (20 atoms): 84 to 214 s each on 16 vCPUs (AMD EPYC, Intel Xeon).", "r²SCAN, HSE06, dielectric-dependent hybrid and spin–orbit levels of a strained layer in the DFT code, 2 runs (20 atoms): 175 to 230 s each on 16 vCPUs (Intel Xeon).", "r²SCAN relaxation of the superlattice (120 atoms): 331 s on 16 vCPUs (Intel Xeon)."]}